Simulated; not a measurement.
{"formula": "SrAl2Sb2O7", "space_group": "R32", "property": "refractive index and optical absorption", "method": {"name": "r²SCAN by independent particles, moved to HSE06's gap, without excitons, local fields, phonons or spin–orbit coupling", "program": "dft", "known_error": "In our tests on 54 crystals with direct gaps over 1.2 eV, it missed the refractive index measured below the gap by 3% on average, while Abbe numbers were about a quarter too high, and absorption near the edge was often only half the measured."}, "notes": ["Local fields, which are strong in a molecule or a molecular ion, would lower the index most along its bonds, and can halve the birefringence.", "Coordinates of k are in the reciprocal axes of the conventional cell.", "The remaining notes are on the crystal's structure and ground state.", "The gap in r²SCAN is typically 20 to 30% too narrow, by our tests."], "values": {"refractive_index_at_long_wavelengths": 1.83, "electronic_permittivity": 3.34, "refractive_index_at_589_nm": 1.87, "refractive_index_at_589_nm_by_polarisation": {"across c": 1.91, "along c": 1.79}, "birefringence_at_long_wavelengths": 0.102, "birefringence_at_589_nm": 0.121, "abbe_number": 26, "onset_of_direct_absorption_at_1_per_μm_eV": 4.7, "onset_above_band_gap_eV": 0.33, "onset_of_direct_absorption_at_10_per_μm_eV": 4.71, "direct_absorption_at_589_nm_per_μm": 0, "efficiency_of_an_ideal_solar_cell_0.5_μm_thick_by_direct_absorption_percent": 0.0}, "structure": {"cell": {"a": 5.36, "c": 23.355}, "sites": [["Sr", "3a", 0, 0, 0], ["Al", "6c", 0, 0, 0.4263], ["Sb", "6c", 0, 0, 0.2214], ["O", "3b", 0, 0, 0.5], ["O", "18f", -0.0002, 0.613, 0.0672]], "relaxed_in": "r²SCAN", "starting_structure": "a calculated one, made by putting other elements into a structure from the Materials Project or the Crystallography Open Database and relaxing it with the learned potential PET-OMat"}, "ground_state": {"method": "r²SCAN", "program": "dft", "energy_above_hull_meV_per_atom": 25, "magnetic_order": "none"}, "notes_on_the_results": {"notes": ["Every transition is moved up by 0.74 eV, which makes the least direct gap 4.70 eV, as in HSE06. The band gap in HSE06 is 4.38 eV, and without phonons nothing is absorbed between the two.", "The transition across r²SCAN's least direct gap, at a point near k = (0.34, 0.34, 0), is allowed: its Kane energy 2|p|²/m is 2.44 eV, as a mean over polarisations (3.6 across c and 0.13 along c). That is summed over the 2 transitions within about 0.03 eV of the lowest.", "The polarisations' onsets lie close together: their spread, from where one reaches 1 per μm to where all do, is 0.06 eV.", "Up to 12 eV, the mean ε₂, smoothed, has peaks of 4.0 at 5.4 eV, 2.5 at 6.5 eV, 3.6 at 8.0 eV and 3.2 at 9.4 eV.", "The onsets share the error of HSE06's gap. In our tests on crystals other than halides to which it gave 4 to 6 eV, HSE06 missed 14 measured band gaps by 0.4 eV on average, nearly always too narrow, and 28 edges of absorption by as much, either way."]}, "run_times": {"this_property": ["HSE06 single point with band energies (12 atoms, 36 k-points, bands at 2 k-points): 18 s on 16 vCPUs (AMD EPYC).", "r²SCAN single point with independent-particle optics, 2 runs (12 atoms, 108 k-points): 16 s (1 k-point for the optics, 28 empty bands) and 7.0 min (46 empty bands) on 4 vCPUs (AMD EPYC).", "Together these used 34 vCPU-minutes."]}}